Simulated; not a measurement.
{"formula": "Ti8ON7", "space_group": "Fm-3m", "property": "lattice thermal conductivity", "of": {"temperature_K": 300}, "method": {"name": "the phonons' Boltzmann equation with three-phonon, four-phonon and isotope scattering but none by electrons, and wave-like tunnelling between branches, on forces from r²SCAN", "program": "The DFT code, phono3py 4.13 and FourPhonon 1.3, with our own scripts for the force constants", "known_error": "In our test on six metals, against the lattice's part in published calculations that have the electrons' scattering, three came within 15% and three were about 2 to 4 times too high, and four carbides and nitrides that we checked for their high values were 4 to 9 times too high."}, "notes": ["The conductivity is the ordered model's. Scattering by disorder is left out, so the disordered alloy's may be several times lower, above all where it mixes unlike masses.", "The conductivity is a mean over directions, for the perfect lattice as it is at 0 K, whether or not that survives to this temperature.", "The force constants were fitted to the forces in 40 randomly displaced supercells, without the long-range forces of Born charges, which need a gap.", "In r²SCAN the crystal has no gap, or one of under 0.1 eV. Heat that electrons carry, which is most of a good metal's, is left out, and so is their scattering of phonons. In our test, InAs, InSb and black phosphorus, whose calculated gaps are under 0.1 eV, came within 13% of their measured conductivities. Cu, TiC and θ-TaN came within 15% of the lattice's part in published calculations that have that scattering, but W was 4 times as high. Al was about 2 to 3.5 times as high as published even without it. TiN, HfN, TaC and NbC, which were checked for their high values, were 4 to 9 times as high as published lattice parts.", "The strongest bonds set the cubic forces' share, which says little of a loosely held atom.", "The carriers' medians are weighted by the heat that each mode carries, and that of the free path needn't be the product of the other two. These medians follow whichever modes still carry the heat, so more scattering can raise them.", "Branches are counted from the lowest at each wavevector.", "The phonons' mesh has 343 wavevectors, and a listed mode's share of the heat is that of all its equivalent wavevectors together. The modes nearest Γ also stand for the longer waves that the mesh misses, so their shares, and those of the lowest frequencies, depend on the mesh.", "Tunnelling between branches is in the conductivity, and is left out of the shares of the heat and of the medians. Tunnelling isn't calculated again for any figure in grains, with one isotope or without four-phonon scattering.", "The grains' walls are taken to scatter every phonon.", "This cell is nearly made up of copies of a smaller one, whose branches it folds together, so tunnelling's share isn't settled. In our test, on structures that a learned potential relaxed and with its forces, practically pure MgO, Si and AlN in cells of 16 to 64 atoms got 11 to 25% less conductivity than in their own cells, and up to 22% of it counted as tunnelling, against under 1%.", "The heat capacity and the diffusivity too are the vibrations' alone.", "The supercells' electrons are smeared by 0.2 eV, which weakens any anomaly that comes from the Fermi surface.", "Wavevectors q are in the reciprocal axes of the conventional cell."], "caution": "Some of these results are doubtful; see the notes after them.", "values": {"conductivity_W_per_m_K": 38, "isotopically_pure_conductivity_W_per_m_K": 40, "conductivity_in_100_nm_grains_W_per_m_K": 15, "lattice_thermal_diffusivity_mm2_per_s": 12, "isochoric_heat_capacity_MJ_per_m3_K": 3.21, "heat_carriers": {"median_free_path_nm": 220, "median_speed_km_per_s": 5.3, "median_lifetime_ps": 29, "percent_of_heat_capacity_that_carries_half_the_heat": 0.61}, "frequency_below_which_heat_is_carried_cm-1": {"50%": 133, "90%": 203}, "percent_of_heat_by_frequency_cm-1": {"0 to 75": 13, "75 to 100": 26, "100 to 125": 7, "125 to 150": 15, "150 to 175": 20, "175 to 200": 9, "200 to 225": 7, "over 225": 4}, "percent_of_heat_by_branch": {"1": 30, "2": 23, "3": 34, "4": 1, "5": 2, "6": 2, "7 to 48": 8}, "modes_that_carry_the_most_heat": [{"branch": 3, "at": "q = (1/7, 1/7, 1/7)", "equivalent_wavevectors": 8, "frequency_cm-1": 92, "speed_km_per_s": 9.4, "lifetime_ps": 72, "percent_of_heat": 19.2}, {"branch": 1, "at": "q = (4/7, 2/7, 0)", "equivalent_wavevectors": 24, "frequency_cm-1": 134, "speed_km_per_s": 5.0, "lifetime_ps": 55, "percent_of_heat": 7.7}, {"branch": 1, "at": "q = (2/7, 2/7, 0)", "equivalent_wavevectors": 12, "frequency_cm-1": 86, "speed_km_per_s": 5.3, "lifetime_ps": 65, "percent_of_heat": 6.5}, {"branch": 3, "at": "q = (3/7, 1/7, 1/7)", "equivalent_wavevectors": 24, "frequency_cm-1": 171, "speed_km_per_s": 7.7, "lifetime_ps": 18, "percent_of_heat": 6.4}, {"branch": 1, "at": "q = (2/7, 0, 0)", "equivalent_wavevectors": 6, "frequency_cm-1": 61, "speed_km_per_s": 5.4, "lifetime_ps": 83, "percent_of_heat": 5.1}, {"branch": 2, "at": "q = (2/7, 0, 0)", "equivalent_wavevectors": 6, "frequency_cm-1": 61, "speed_km_per_s": 5.4, "lifetime_ps": 83, "percent_of_heat": 5.1}, {"branch": 2, "at": "q = (5/7, 3/7, 1/7)", "equivalent_wavevectors": 48, "frequency_cm-1": 172, "speed_km_per_s": 4.0, "lifetime_ps": 27, "percent_of_heat": 4.6}, {"branch": 3, "at": "q = (2/7, 2/7, 2/7)", "equivalent_wavevectors": 8, "frequency_cm-1": 181, "speed_km_per_s": 8.6, "lifetime_ps": 29, "percent_of_heat": 4.3}], "heat_capacity_weighted_anharmonic_linewidth_percent_of_frequency": 1.1, "cubic_forces_at_classical_thermal_displacements_percent_of_harmonic": 14, "four_phonon_percent_of_heat_carrying_phonons_scattering": 6, "tunnelling_percent_of_conductivity": null}, "structure": {"cell": {"a": 8.483}, "sites": [["Ti", "8c", 0.25, 0.25, 0.25], ["Ti", "24e", 0.2612, 0, 0], ["O", "4a", 0, 0, 0], ["N", "4b", 0.5, 0.5, 0.5], ["N", "24d", 0, 0.25, 0.25]], "relaxed_in": "r²SCAN", "starting_structure": "an ordered model of a disordered alloy, made by putting other elements into a structure from the Materials Project or the Crystallography Open Database and relaxing it with the learned potential PET-OMat"}, "ground_state": {"method": "r²SCAN", "program": "dft", "energy_above_hull_meV_per_atom": 2, "magnetic_order": "none"}, "notes_on_the_results": {"notes": ["Its phonons live so long that scattering by electrons, which is left out, may well dominate. So the conductivity may be several times too high, and fall too fast with temperature.", "The conductivity would be 7% higher without four-phonon scattering, and unchanged in the relaxation-time approximation.", "Our own correction for the longest sound waves, which phono3py's mesh samples poorly, gives 17% of the conductivity.", "A separate calculation of its harmonic spectrum, by frozen waves, found no imaginary mode at its own wavevectors."]}, "run_times": {"this_property": ["Drawing of randomly displaced supercells: 1 s on 4 vCPUs (AMD EPYC).", "r²SCAN single point, 44 runs: from 19 s (48 atoms, 36 k-points) to 1.8 min (80 atoms, 4×4×4 k-mesh) on 16 vCPUs (AMD EPYC), summing to 28 min.", "phono3py and FourPhonon, phonon Boltzmann transport with three-phonon scattering and randomly sampled four-phonon processes, after a fit of force constants to given forces (16 atoms, 343 three-phonon q-points): 54 s on 16 vCPUs (AMD EPYC).", "Together these used 7.7 vCPU-hours."]}}